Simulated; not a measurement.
{"formula": "Mg5CdS6", "space_group": "C2/m", "property": "point defect", "of": {"defect": "In on Cd's site"}, "method": {"name": "r²SCAN supercell at one k-point, searched from several starting structures in PBEsol, corrected for its size, and set against HSE06's band edges", "program": "VASP 6.6.1, with our DFT code for the band edges and the permittivity, and pydefect 0.10.1 for the correction", "known_error": "Twenty donors' levels were 0.15 eV from measured ones on average, but the seven deeper than 0.1 eV were 0.4 off and the worst 1.4; formation energies were 0.5 eV off for Schottky and Frenkel pairs, nearly all in halides, and a like calculation of neutral oxygen vacancies was 0.8 eV off."}, "notes": ["Charges from +1 to −1 were calculated, in a supercell of 48 atoms whose images lie 9.8 Å apart. There, at one mean-value k-point, away from Γ, VASP relaxed eleven defect structures with PBEsol, and then, with r²SCAN, the best at each charge that the defect held. A relaxation stops, often at its first step in the second functional, once it is predicted to gain under 4 meV more in the first or 8 meV in the second, and that gain is counted. One that runs out of steps may have up to 50 meV left. The size correction (after Kumagai and Oba) uses a static permittivity of 16.6 to 16.9 by axis.", "The remaining notes are on the crystal's structure and ground state.", "The gap in r²SCAN is typically 20 to 30% too narrow, by our tests."], "caution": "Some of these results are doubtful; see the notes after them.", "values": {"host_band_gap_eV": 3.06, "stable_charges": null, "transition_levels": [{"charges": "+1/0", "above_valence_band_eV": null, "below_conduction_band_eV": null}, {"charges": "0/-1", "above_valence_band_eV": null, "below_conduction_band_eV": null}], "formation_energy_with_fermi_level_at_valence_band_top_eV": {"+1": -1.75, "0": null, "-1": 3.47}, "formation_energy_with_fermi_level_in_mid_gap_eV": null, "growth_for_these_energies": {"favours_the_defect": "most", "chemical_potentials_from_elements_at_0_K_eV": {"In": -0.13, "Cd": -0.34}, "in_equilibrium_with": ["the phases into which the crystal would decompose, in its place", "solid CdS from the Materials Project", "solid InS from the Materials Project"]}, "unpaired_electrons": {"+1": 0, "0": 1, "-1": 0}}, "structure": {"cell": {"a": 6.436, "b": 11.143, "c": 6.434, "beta": 109.52}, "sites": [["Mg", "2a", 0, 0, 0], ["Mg", "4g", 0, 0.3349, 0], ["Mg", "4h", 0, 0.1674, 0.5], ["Cd", "2d", 0, 0.5, 0.5], ["S", "4i", 0.244, 0, 0.7561], ["S", "8j", 0.2448, 0.1704, 0.2466]], "relaxed_in": "r²SCAN", "starting_structure": "a calculated one from the Alexandria database"}, "ground_state": {"method": "r²SCAN", "program": "our DFT code", "energy_above_hull_meV_per_atom": 26, "magnetic_order": "none"}, "notes_on_the_results": {"notes": ["Aligned by the mean electrostatic potential, HSE06's valence-band top lies 0.42 eV below r²SCAN's, and its conduction-band bottom 0.03 eV above r²SCAN's, whose gap is 2.62 eV with the supercell's settings. Unless it is said below, a deep level stays put while those edges move, so its depth changes by that edge's shift.", "The charges' crossing (+1/−1) lies 2.61 eV above the valence-band top.", "At a charge of +1, it has 6 S at 2.62 Å, where Cd had 6 S at 2.68 Å. At a charge of −1, it has 6 S at 2.84 Å, where Cd had 6 S at 2.68 Å. At a charge of 0 the defect has the localised electron. 49% of its orbital is on one In, with 24% in all on four S nearby. The In's 6 bonds to S, of 2.62 Å, lengthen by 0.10 Å.", "These energies put the crystal 26 meV per atom above its competing phases of other formulas, which is within the functional's error, so it is taken as level with them, which narrows the chemical potentials' range or fixes them.", "The following capture's numbers are only for information, and aren't settled, since the energy of one of its two charges isn't. At a charge of 0 the defect can capture a hole from the valence-band top, which frees 2.19 eV. The atoms then move, by 1.5 amu^½ Å in mass-weighted distance, and give 0.60 eV to phonons, so the emission peaks at 1.60 eV. Of that relaxation, 0.26 eV is the correction for the cell's size, mostly for the ions' polarisation beyond it. The motion and its forces are only those within the cell. By the forces that set off that motion, the phonons' mean energy is 38 meV, and so the Huang–Rhys factor is 16. That makes the band 0.36 eV wide at half its height in the cold, and 0.45 eV at 300 K. The two states' parabolas cross 1.1 eV up, which is the classical barrier to capture without light. Any error in HSE06's gap passes into these energies.", "At a charge of 0 the electron is loosely trapped. In our tests such ones came out up to 1.1 eV deeper than in HSE06, so that charge's energy and levels aren't settled. That charge may be the lowest in mid-gap, so the energy there isn't settled.", "These numbers aren't settled, and are only for information. The charges that came out stable are +1, 0 and −1. With the Fermi level at the valence-band top, the formation energy came out at 0.44 eV at a charge of 0. A localised carrier's energy is from an orbital of the distorted cell without it, and moves with its band edge from r²SCAN to HSE06. Counted from the valence-band top, the runs put the level (+1/0) at 2.19 eV and the level (0/−1) at 3.03 eV. In mid-gap the formation energy came out at −0.22 eV.", "With the Fermi level less than 1.75 eV above the valence-band top its energy is below zero, so it would form until it had pushed the Fermi level back.", "Only the nearest neighbours are listed, so longer bonds may be left out. HSE06 often makes so wide a gap too narrow, by a few tenths of an eV or, in the widest, by over 2 eV, so levels may lie further from one edge or both than is given, and one just inside the true gap may be missed. The edges' error also passes into the formation energies of charged states, and of those with a shallow or localised carrier."]}, "run_times": {"this_property": ["Our DFT code, r²SCAN single point (12 atoms, 36 k-points): 10 s on 4 vCPUs (AMD EPYC).", "Our DFT code, HSE06 single point with band energies (12 atoms, 36 k-points, bands at 3 k-points): 44 s on 16 vCPUs (AMD EPYC).", "Our DFT code, r²SCAN single point with band energies (12 atoms, 100 k-points, bands at 4 k-points): 17 s on 4 vCPUs (AMD EPYC).", "Our DFT code, r²SCAN DFPT Γ-point phonons, permittivity and Born charges with their ground state (12 atoms, 80 k-points, further k-points of its own for the field's response): 46 s on 16 vCPUs (AMD EPYC).", "pydefect, finite-size charge corrections, 14 runs: 2 to 3 s each on 4 vCPUs (AMD EPYC), summing to 36 s.", "Its runs, timed or not, include those on the perfect crystal, and any on an element, but not those behind its hull of competing phases."]}}